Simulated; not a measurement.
{"formula": "WN2", "space_group": "Fd-3m", "property": "Bader charges", "method": {"name": "r²SCAN, with Bader's analysis of the density", "program": "our DFT code", "known_error": "In our tests on over 100 crystals, our DFT code's and VASP's mean charges of an element differed by 0.01 e in the median, and by about 0.3 e at most, in perchlorates, where our DFT code's match a calculation with all the electrons."}, "notes": ["A Bader charge is not an oxidation state: in a salt it's usually smaller, and in an alloy it also counts how the atoms share the space.", "Our own script averages the atoms' charges, and gives any maximum of the density on a bond between two like atoms of a non-metal or metalloid to those atoms.", "The values leave out spin–orbit coupling."], "caution": "The crystal's structure or ground state is in some doubt; see the notes after the results.", "structure": {"origin_choice": 2, "cell": {"a": 8.504}, "sites": [["W", "8a", 0.125, 0.125, 0.125], ["N", "16c", 0, 0, 0]], "relaxed_in": "r²SCAN", "starting_structure": "a calculated one from the Materials Project"}, "values": {"mean_charges_e": {"W": 2.64, "N": -1.32}, "mean_basin_volumes_Å3": {"W": 13.3, "N": 21.2}}, "ground_state": {"method": "r²SCAN", "program": "our DFT code", "energy_above_hull_meV_per_atom": 166, "magnetic_order": "none"}, "notes_on_the_results": {"notes": ["The basins leave out 27% of the cell, where the density is under 0.001 electrons per bohr³.", "The remaining notes are on the crystal's structure and ground state.", "The crystal's relaxation moved far from the starting structure.", "The crystal's relaxation began in space group I-42d with 6 atoms in the primitive cell, and ended within 0.03 Å of the higher symmetry of space group Fd-3m.", "Another structure of this formula, one from the Materials Project in space group P6_3/mmc, lies 59 meV per atom below the crystal.", "At its size, the gap in r²SCAN is typically 20 to 40% too narrow, by our tests, and can be under half the real one."]}, "run_times": {"this_property": ["Our DFT code, r²SCAN single point with Bader charges (6 atoms, 6×6×6 k-mesh): 7 s on 4 vCPUs (AMD EPYC)."]}}